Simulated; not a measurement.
{"material": "amorphous Si₅₂Ge₃₃Sr₁₅ oxide", "family": "silicate glasses and oxynitrides", "design": {"base": "Si", "second": "Ge", "second_percent": 33, "third": "Sr", "third_percent": 15, "fourth": null, "fourth_percent": 0, "nitrogen": 0}, "nominal_atomic_percent": {"Ge": 11.58, "O": 64.91, "Si": 18.25, "Sr": 5.26}, "method": "One cell of this glass, which learned potentials quenched from the melt and DFT then relaxed. One cell's values scatter about the glass's. Springs kept the hot anions from pairing. So fast a quench leaves more disorder than a real glass has, and the composition may really crystallise or unmix. VASP then calculated the cells in r²SCAN+rVV10 at one k-point, without spin. A cell counts as relaxed if no force is over 0.15 eV/Å. A learned potential proposes how the ions follow a strain or a field, and directions in which it slides are pinned. That can leave one cell's modulus a fifth too high. The moduli are Voigt's averages, an upper bound. Neighbours are counted within 1.32 times the cation's usual distance to its three nearest anions, and their means are over the cations. The mean bond length averages each kind of bond's median. The formation energy is from the elements' crystals and molecules, whose runs had their own cutoff and k-meshes, with no correction. The electrons' responses are plain r²SCAN's. The spectrum is of independent electrons on a finer mesh, with the empty bands raised by HSE06's shift. Tauc's line is fitted where α is 30,000 to 200,000 per cm, and no gap is given where it ends well below the cells' lowest transitions. The index is at 633 nm, from ε∞ in a finite field, with that spectrum's dispersion.", "check_against_measurements": {"summary": "Against measurements on dense films and bulk glasses of oxides and oxynitrides, this method's mean error, and its root-mean-square error in a change, were: density 1% low and 5% (45 cases); Young's modulus 18% low and 21% (29 cases); index 1% high and 3% (34 cases); dielectric constant κ 3% low and 37% (76 cases); Tauc gap 13% low and 23% (31 cases, and 1 with no value). Over amorphous materials of all sorts, they were 1% high and 2% for 50 bond lengths, and 1% high and 13% for 53 coordination numbers. No formation energy or thermal conductivity was compared.", "properties": {"density": {"bar": "met", "least_change_taken_as_resolved": "12%"}, "Young's modulus": {"bar": "missed, with an error in a change of 21% (23% among films), against a bar of 11% and 64% for predicting no change", "least_change_taken_as_resolved": "26%"}, "refractive index": {"bar": "missed, with an error in a change of 4.1% among films, against a bar of 3.5% and 19% for predicting no change", "least_change_taken_as_resolved": "7%"}, "dielectric constant κ": {"bar": "missed, with an error in a change of 37% (45% among films), against a bar of 15% and 90% for predicting no change", "least_change_taken_as_resolved": "57%"}, "Tauc gap": {"bar": "missed, with an error in a change of 23%, against a bar of 9% and 39% for predicting no change", "least_change_taken_as_resolved": "26%"}, "mean bond length": {"bar": "missed, with an error in a change of 2.7% among films, against a bar of 2% and 22% for predicting no change", "least_change_taken_as_resolved": "4%"}, "mean coordination number": {"bar": "missed, with an error in a change of 13% (15% among films), against a bar of 10% and 69% for predicting no change", "least_change_taken_as_resolved": "17%"}}}, "atoms_in_the_cell": {"Ge": 11, "O": 64, "Si": 18, "Sr": 6}, "density_g_per_cm3": 3.219, "youngs_modulus_gpa": 65.175, "mean_coordination": 4.714, "mean_bond_length_angstrom": 1.944, "formation_energy_ev_per_atom": -2.623, "static_dielectric_constant": 6.248, "refractive_index": 1.586, "tauc_gap_ev": 5.194, "bulk_modulus_gpa": 40.482, "shear_modulus_gpa": 26.458, "electronic_dielectric_constant": 2.475, "hse06_gap_between_levels_at_gamma_ev": 4.596, "failures": [], "structure_from_the_learned_potential": {"cubic_cell_side_angstrom": 11.546, "positions_angstrom": {"Ge": [[3.158, 5.399, 7.2], [4.014, 6.075, 1.768], [2.749, 4.578, 4.161], [8.408, 1.689, 4.949], [4.345, 5.422, 10.283], [11.438, 5.869, 3.115], [7.576, 8.359, 9.393], [7.612, 8.617, 5.165], [2.475, 9.173, 1.327], [5.475, 7.535, 6.819], [9.443, 4.114, 4.735]], "O": [[0.862, 1.58, 0.569], [6.883, 10.079, 5.806], [2.733, 5.837, 5.405], [5.505, 2.417, 11.519], [5.604, 11.378, 11.474], [3.396, 5.34, 0.265], [1.382, 5.001, 3.136], [9.219, 5.764, 5.423], [5.4, 8.607, 0.15], [2.914, 2.866, 4.376], [6.579, 7.244, 5.467], [8.113, 3.38, 5.765], [7.632, 10.228, 1.198], [1.854, 6.379, 7.912], [3.099, 7.453, 2.294], [4.884, 5.929, 7.284], [9.093, 2.69, 3.643], [0.371, 7.997, 9.186], [3.363, 3.75, 6.815], [3.272, 1.153, 10.966], [9.827, 9.068, 2.278], [5.341, 11.189, 3.92], [6.676, 1.213, 5.685], [9.292, 8.376, 5.549], [7.837, 7.665, 1.296], [0.337, 2.992, 10.0], [5.539, 2.475, 8.837], [2.797, 8.274, 11.4], [5.907, 4.668, 10.314], [11.153, 6.807, 1.63], [2.799, 0.309, 3.987], [7.434, 8.963, 3.47], [4.442, 7.096, 9.801], [11.394, 7.057, 4.44], [9.3, 8.411, 9.173], [9.927, 1.31, 9.431], [3.197, 4.674, 9.231], [0.236, 1.939, 7.598], [3.123, 1.018, 6.488], [6.71, 8.151, 7.932], [8.036, 0.168, 3.982], [7.831, 2.973, 10.23], [4.119, 4.937, 3.089], [0.823, 1.426, 5.169], [0.169, 4.297, 0.705], [8.108, 0.588, 11.171], [0.905, 8.981, 2.123], [3.574, 9.933, 2.477], [10.951, 3.603, 5.608], [10.364, 6.294, 10.454], [1.058, 0.55, 9.71], [10.986, 6.955, 7.005], [4.089, 9.733, 9.536], [1.377, 8.799, 6.779], [10.835, 8.711, 11.422], [4.249, 0.944, 1.86], [7.177, 7.057, 10.528], [9.808, 1.187, 5.974], [1.923, 10.681, 0.42], [9.902, 2.539, 0.164], [7.268, 9.927, 10.071], [5.704, 6.237, 1.207], [4.184, 8.536, 6.325], [9.994, 4.931, 3.119]], "Si": [[2.443, 1.458, 5.102], [11.167, 2.051, 6.041], [10.19, 7.015, 5.608], [11.528, 2.87, 0.103], [6.178, 3.06, 10.162], [4.18, 8.543, 10.537], [7.13, 10.87, 11.358], [0.782, 7.613, 7.635], [8.223, 9.047, 2.099], [4.67, 1.078, 0.31], [11.069, 8.44, 1.457], [6.478, 7.419, 0.418], [6.681, 11.363, 4.81], [1.76, 0.521, 11.248], [11.48, 1.646, 9.133], [10.528, 7.823, 10.053], [4.011, 11.399, 3.04], [8.92, 1.822, 10.614]], "Sr": [[2.407, 8.191, 4.611], [9.299, 5.122, 0.684], [3.125, 10.297, 7.513], [5.854, 3.351, 6.58], [1.195, 5.701, 10.508], [3.085, 2.268, 8.582]]}}, "structure_relaxed_by_dft": {"cubic_cell_side_angstrom": 11.377, "positions_angstrom": {"Ge": [[2.982, 5.183, 7.133], [3.816, 5.957, 1.736], [2.669, 4.408, 4.124], [8.524, 1.553, 4.891], [4.12, 5.329, 10.101], [11.26, 5.525, 2.632], [7.305, 8.29, 9.116], [7.637, 8.293, 5.045], [2.377, 9.04, 1.339], [5.435, 7.11, 6.557], [9.469, 4.005, 4.607]], "O": [[0.772, 1.706, 0.904], [6.962, 9.747, 5.792], [2.564, 5.666, 5.36], [5.465, 2.515, 0.132], [5.351, 11.315, 11.18], [3.171, 5.201, 0.252], [1.333, 4.6, 3.012], [9.421, 5.599, 5.473], [5.157, 8.545, 0.045], [3.075, 2.706, 4.247], [6.888, 6.813, 5.601], [7.987, 3.293, 5.419], [7.236, 10.103, 1.224], [1.894, 6.386, 7.891], [2.811, 7.3, 2.202], [4.786, 5.579, 7.133], [9.457, 2.419, 3.643], [0.282, 8.026, 8.953], [3.045, 3.518, 6.715], [3.141, 1.448, 11.064], [9.533, 8.99, 2.18], [5.367, 10.899, 4.017], [6.825, 1.006, 5.753], [9.356, 8.206, 5.094], [7.603, 7.571, 1.157], [0.187, 3.135, 10.17], [5.458, 2.358, 8.786], [2.552, 8.223, 11.161], [5.723, 4.672, 10.109], [10.885, 6.76, 1.36], [2.83, 0.13, 4.049], [7.15, 8.668, 3.409], [4.163, 6.996, 9.594], [11.362, 6.774, 3.98], [9.011, 8.32, 8.765], [9.718, 1.421, 9.433], [3.02, 4.481, 9.067], [0.302, 2.12, 7.732], [3.649, 1.011, 6.353], [6.125, 8.169, 7.854], [8.09, 0.033, 3.924], [7.7, 3.093, 10.199], [4.055, 4.908, 3.1], [1.09, 1.32, 5.472], [11.334, 4.423, 0.961], [7.864, 0.64, 11.09], [0.74, 8.962, 2.01], [3.614, 9.672, 2.457], [10.985, 3.535, 5.551], [10.056, 6.273, 10.113], [0.967, 0.719, 9.855], [11.294, 7.269, 6.476], [3.878, 9.696, 9.309], [1.908, 8.924, 6.884], [10.434, 8.711, 11.12], [4.348, 0.905, 2.007], [6.956, 6.975, 10.258], [9.824, 1.153, 6.088], [2.006, 10.686, 0.605], [9.615, 2.55, 0.426], [7.096, 9.845, 9.877], [5.476, 6.172, 1.104], [4.334, 8.077, 5.692], [9.644, 4.894, 2.967]], "Si": [[2.664, 1.37, 5.123], [11.182, 2.042, 6.128], [10.326, 6.892, 5.255], [11.211, 2.937, 0.431], [6.047, 3.076, 10.072], [3.917, 8.478, 10.275], [6.862, 10.757, 11.174], [1.043, 7.767, 7.52], [7.936, 8.916, 2.043], [4.582, 1.197, 0.443], [10.767, 8.39, 1.318], [6.222, 7.355, 0.299], [6.774, 11.054, 4.809], [1.692, 0.704, 11.357], [11.268, 1.805, 9.232], [10.235, 7.815, 9.733], [4.059, 11.101, 3.089], [8.707, 1.882, 10.619]], "Sr": [[2.186, 8.065, 4.542], [8.802, 5.247, 0.479], [4.148, 10.044, 7.048], [5.633, 3.02, 6.379], [1.021, 5.689, 10.295], [3.021, 1.99, 8.503]]}}, "run_times": ["melt and quench on the learned potential PET-MAD-S 1.6 (with VASP's single points, to correct its pressure), 6 runs (97 to 100 atoms): 6,847 to 11,941 s each on 4 vCPUs (AMD EPYC).", "r²SCAN+rVV10 relaxation in VASP, 6 runs (97 to 100 atoms): 869 to 5,633 s each on 16 vCPUs (AMD EPYC, Intel Xeon).", "r²SCAN response to a field in VASP, 4 runs (97 to 100 atoms): 1,258 to 2,878 s each on 16 vCPUs (AMD EPYC, Intel Xeon).", "r²SCAN response to a field in VASP (again, by damped steps, as the Born charges had missed their sum rule), 3 runs (99 to 100 atoms): 3,590 to 4,138 s each on 16 vCPUs (AMD EPYC).", "r²SCAN+rVV10 force constants in VASP, 4 runs (97 to 100 atoms): 1,132 to 1,821 s each on 16 vCPUs (AMD EPYC).", "r²SCAN+rVV10 elastic constants in VASP, 6 runs (97 to 100 atoms): 1,649 to 2,360 s each on 16 vCPUs (AMD EPYC, Intel Xeon).", "HSE06 levels in VASP, 4 runs (97 to 100 atoms): 199 to 600 s each on 16 vCPUs (AMD EPYC, Intel Xeon).", "r²SCAN optical spectrum in VASP, 4 runs (97 to 100 atoms): 732 to 2,353 s each on 16 vCPUs (AMD EPYC)."]}